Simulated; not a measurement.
{"series": "Ions by the loss of AsH3 from Al(AsH3)X2, in the gas", "what_changes": "the ligand X", "about": "These values are gathered from the members' own records, and the series may have further members that aren't given here. A pair of members is compared in the methods that have both. The methods disagree on it if two put it in opposite orders, each by more than any stated margin, and it's otherwise too close to tell if one is within that margin. Signs are counted likewise. A percentage is null where the mean size is within the margin. Agreement between methods doesn't show that they're right.", "quantities": [{"quantity": "the threshold at 0 K of dissociative ionisation, in eV", "methods_and_checks": ["A threshold is the least energy that an electron has to bring for the parts at rest, with no barrier or resonance calculated, and a negative one means that the step gives out energy. Single points in PySCF, in a triple-zeta basis with diffuse functions (quadruple zeta for CCSD(T)), on ωB97X-D3(BJ) structures, with a shared spin–orbit shift and, unless the value is vertical, zero-point energy. A member may never have been made. Each ion has the lowest form that any start reached. Other isomers weren't searched for, and may lie lower. The check that follows covers only the members that are marked as within it. On 16 measured thresholds of dissociative ionisation (of halomethanes, three hydrides and three carbonyls), ωB97M-V is off by a mean of 0.25 eV (2.1%), which passes the limit of 3% that was set beforehand, as do its trends."], "members": [{"member": "e⁻ + AlH2(AsH3) → AlH2⁺ + AsH3 + 2 e⁻ (X = H)", "ωB97M-V": 7.34, "PBE0-D3(BJ)": 7.75, "r²SCAN-D4": 7.81, "B2GP-PLYP-D3(BJ)": 7.5, "CCSD(T)": 7.52}, {"member": "e⁻ + AlMe2(AsH3) → AlMe2⁺ + AsH3 + 2 e⁻ (X = Me)", "ωB97M-V": 6.22, "PBE0-D3(BJ)": 6.57, "r²SCAN-D4": 6.63, "B2GP-PLYP-D3(BJ)": 6.41, "CCSD(T)": 6.45}, {"member": "e⁻ + AlCl2(AsH3) → AlCl2⁺ + AsH3 + 2 e⁻ (X = Cl)", "ωB97M-V": 8.09, "PBE0-D3(BJ)": 8.43, "r²SCAN-D4": 8.4, "B2GP-PLYP-D3(BJ)": 8.25, "CCSD(T)": 8.21}], "agreement": {"margin": 0.05, "all methods": {"on_each_member's_sign": {"agree": 3, "disagree": 0}, "on_each_pair's_order": {"agree": 3, "disagree": 0}}, "PBE0-D3(BJ) against ωB97M-V": {"on_each_member's_sign": {"agree": 3, "disagree": 0}, "on_each_pair's_order": {"agree": 3, "disagree": 0}, "mean_difference": 0.367, "mean_absolute_difference_as_percent_of_the_mean_size": 5.1, "mean_absolute_difference_in_changes_between_members_as_percent_of_their_mean_size": 3.7}, "r²SCAN-D4 against ωB97M-V": {"on_each_member's_sign": {"agree": 3, "disagree": 0}, "on_each_pair's_order": {"agree": 3, "disagree": 0}, "mean_difference": 0.397, "mean_absolute_difference_as_percent_of_the_mean_size": 5.5, "mean_absolute_difference_in_changes_between_members_as_percent_of_their_mean_size": 8.6}, "B2GP-PLYP-D3(BJ) against ωB97M-V": {"on_each_member's_sign": {"agree": 3, "disagree": 0}, "on_each_pair's_order": {"agree": 3, "disagree": 0}, "mean_difference": 0.17, "mean_absolute_difference_as_percent_of_the_mean_size": 2.4, "mean_absolute_difference_in_changes_between_members_as_percent_of_their_mean_size": 1.6}, "CCSD(T) against ωB97M-V": {"on_each_member's_sign": {"agree": 3, "disagree": 0}, "on_each_pair's_order": {"agree": 3, "disagree": 0}, "mean_difference": 0.177, "mean_absolute_difference_as_percent_of_the_mean_size": 2.4, "mean_absolute_difference_in_changes_between_members_as_percent_of_their_mean_size": 5.9}}}, {"quantity": "the threshold at 0 K of dissociative attachment, with the electron on what remains, in eV", "methods_and_checks": ["A threshold is the least energy that an electron has to bring for the parts at rest, with no barrier or resonance calculated, and a negative one means that the step gives out energy. Single points in PySCF, in a triple-zeta basis with diffuse functions (quadruple zeta for CCSD(T)), on ωB97X-D3(BJ) structures, with a shared spin–orbit shift and, unless the value is vertical, zero-point energy. A member may never have been made. Each ion has the lowest form that any start reached. Other isomers weren't searched for, and may lie lower. Thresholds of attachment aren't checked against measurements."], "members": [{"member": "e⁻ + AlH2(AsH3) → AlH2⁻ + AsH3 (X = H)", "ωB97M-V": -0.74, "PBE0-D3(BJ)": -0.47, "r²SCAN-D4": -0.41, "B2GP-PLYP-D3(BJ)": -0.48, "CCSD(T)": -0.69}, {"member": "e⁻ + AlMe2(AsH3) → AlMe2⁻ + AsH3 (X = Me)", "ωB97M-V": -0.7, "PBE0-D3(BJ)": -0.4, "r²SCAN-D4": -0.35, "B2GP-PLYP-D3(BJ)": -0.49, "CCSD(T)": -0.7}, {"member": "e⁻ + AlCl2(AsH3) → AlCl2⁻ + AsH3 (X = Cl)", "ωB97M-V": -2.08, "PBE0-D3(BJ)": -1.74, "r²SCAN-D4": -1.65, "B2GP-PLYP-D3(BJ)": -1.8, "CCSD(T)": -1.96}], "agreement": {"margin": 0.05, "all methods": {"on_each_member's_sign": {"agree": 3, "disagree": 0}, "on_each_pair's_order": {"agree": 2, "disagree": 0, "too_close_to_tell": 1}}, "PBE0-D3(BJ) against ωB97M-V": {"on_each_member's_sign": {"agree": 3, "disagree": 0}, "on_each_pair's_order": {"agree": 2, "disagree": 0, "too_close_to_tell": 1}, "mean_difference": 0.303, "mean_absolute_difference_as_percent_of_the_mean_size": 25.9, "mean_absolute_difference_in_changes_between_members_as_percent_of_their_mean_size": 5.1}, "r²SCAN-D4 against ωB97M-V": {"on_each_member's_sign": {"agree": 3, "disagree": 0}, "on_each_pair's_order": {"agree": 2, "disagree": 0, "too_close_to_tell": 1}, "mean_difference": 0.37, "mean_absolute_difference_as_percent_of_the_mean_size": 31.5, "mean_absolute_difference_in_changes_between_members_as_percent_of_their_mean_size": 7.2}, "B2GP-PLYP-D3(BJ) against ωB97M-V": {"on_each_member's_sign": {"agree": 3, "disagree": 0}, "on_each_pair's_order": {"agree": 2, "disagree": 0, "too_close_to_tell": 1}, "mean_difference": 0.25, "mean_absolute_difference_as_percent_of_the_mean_size": 21.3, "mean_absolute_difference_in_changes_between_members_as_percent_of_their_mean_size": 5.1}, "CCSD(T) against ωB97M-V": {"on_each_member's_sign": {"agree": 3, "disagree": 0}, "on_each_pair's_order": {"agree": 2, "disagree": 0, "too_close_to_tell": 1}, "mean_difference": 0.0567, "mean_absolute_difference_as_percent_of_the_mean_size": 4.8, "mean_absolute_difference_in_changes_between_members_as_percent_of_their_mean_size": 8.7}}}]}